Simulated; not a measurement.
{"material": "amorphous SiO₂/largely crystalline HfO₂ with an oxide layer of 75% Mo and 25% V", "family": "dipole layers between amorphous silica and largely crystalline hafnia", "design": {"dopant": "V", "codopant": "Mo", "share": 75}, "added_cations_1e14_per_cm2": {"Mo": 5.44, "V": 1.81}, "method": "Learned potentials made this structure. NEP89 quenched the two films, and PET-MAD relaxed them, and then, with every mass set to 25 u, melted the middle of the stack at 5000 K, held it at 3200 K for 4.5 ps, cooled it to 1400 K in 9 ps and then to 100 K, and relaxed it. r²SCAN at 500 eV (PAW, Γ point, dipole correction) then relaxed it for up to 12 steps, towards 0.12 eV/Å. Atoms tagged 0 stayed where the potentials put them, and those tagged 2 moved as one body. The undoped stacks' and crystalline oxides' values were calculated beforehand in the DFT code, with the same PAW files. A threshold shift is the vacuum step of a blank, which is the same stack with a layer of HfO₂, less this stack's.", "check_against_measurements": "This method missed its check: for six elements, differences between mean shifts were 0.32 V off, where 0.25 was allowed and predicting no change gives 0.44. That supports a large change's direction, and not its size. The other quantities are unchecked. No measured shift was compared for Mo. No measured shift was compared for V.", "limits": "There is no silicon channel, gate metal or fixed charge, and the layer was put at the interface by hand. The potentials have no explicit long-range electrostatics. PET-MAD's energies favour large dipoles more than r²SCAN's do, so it probably exaggerates differences between layers. The slab's free faces can set its gap. The melt's height is fixed by an assumed volume for each oxide, which the added thickness mostly repeats.", "note": "This is one small glass. Its step scatters from glass to glass by 0.6 to 1.2 V, depending on the layer, so only the mean of many is a prediction. A state's shares are as the DFT code divides it among the atoms, and another division would give other shares.", "zero_of_the_shifts": "The blank only adds HfO₂ to HfO₂, which should shift nothing, yet its vacuum step lies 0.26 ± 0.05 V from that of the stack with no layer, for an unknown cause. So the zero of these shifts is unsure by about that much, and those from the blank were mostly more negative than the measured ones. This layer's mean shift is negative from the blank and positive from the stack with no layer, so the calculation doesn't show which way it moves a threshold.", "threshold_shift_of_all_cells_V": {"mean": -0.216, "standard_error": 0.086, "cells": 121, "mean_from_the_stack_with_no_layer": 0.033}, "r2SCAN": {"vacuum_step_hafnia_less_silica_eV": -1.23, "slab_gap_eV": 1.797, "highest_filled_state_shares": {"O": 0.94, "Si": 0.0, "Hf": 0.05, "V": 0.0, "Mo": 0.0}, "lowest_empty_state_shares": {"O": 0.28, "Si": 0.0, "Hf": 0.0, "V": 0.43, "Mo": 0.29}, "threshold_shift_V": -0.472, "largest_force_left_eV_per_angstrom": 0.091, "dopants": {"Mo": {"effective_coordination_number": 4.02, "oxygen_bond_angstrom": 1.797, "share_of_its_oxygens_on_Si": 0.21, "share_of_its_oxygens_on_Hf": 0.42}, "V": {"effective_coordination_number": 3.88, "oxygen_bond_angstrom": 1.734, "share_of_its_oxygens_on_Si": 0.11, "share_of_its_oxygens_on_Hf": 0.56}}, "Si_O_Si_bridges": 45, "oxygens_on_one_Si": 6, "O_O_bonds": 0}, "structure_from_the_learned_potentials": {"cell_angstrom": [10.5, 10.5, 30.0], "elements": "O O O O O Si Si Si Si O Si Si O O O O O O O O Si Si O O Si Si O O O O Si O O Si Si O O Si O O Si Si Si Si O Si O O O O O O Si Si O O O Si O O O O O Si O O O O O Si O O Hf O Hf Hf Hf Hf O O O O O O O O O O O Hf O O O O O O O O O O O O O O Hf Hf Hf O O O O O Hf Hf Hf O O O O O Hf Hf Hf Hf Hf Hf O Hf O Hf Hf O O O O O Hf Hf O O Hf O O O O O O O O V O Mo Mo O O O O Mo O O O O Mo O O O Mo O O O Mo O O O V", "tags": "0110100111100100111001010110001111000011111110111000011100000000001110012211112111212112212221211212122112122121212112121221222211221111212221121111111111111111111111111111111", "positions_angstrom": [[1.5, 6.109, 8.39], [10.22, 2.714, 11.233], [0.314, 0.15, 11.612], [9.453, 1.032, 5.063], [10.411, 8.095, 12.331], [4.208, 8.184, 6.068], [9.647, 2.476, 5.858], [9.708, 6.882, 11.525], [0.402, 9.555, 12.772], [4.07, 9.465, 10.572], [8.121, 4.386, 9.225], [3.072, 6.487, 8.257], [7.533, 4.379, 7.76], [10.156, 5.364, 11.869], [8.498, 3.562, 5.445], [2.8, 2.696, 7.382], [2.44, 1.836, 9.726], [1.827, 4.049, 11.301], [5.813, 7.546, 10.959], [9.347, 2.106, 7.421], [7.524, 4.675, 6.173], [0.396, 3.933, 12.109], [7.769, 8.031, 7.502], [4.309, 3.504, 10.922], [6.704, 9.218, 7.532], [10.43, 6.366, 8.63], [8.132, 6.976, 11.883], [3.265, 4.152, 5.298], [8.193, 6.123, 5.789], [9.105, 8.671, 5.262], [2.821, 2.827, 10.963], [6.304, 0.586, 16.572], [9.424, 0.658, 9.52], [7.11, 1.943, 11.078], [9.963, 10.041, 5.575], [0.976, 9.902, 5.055], [5.645, 8.907, 6.347], [2.952, 1.328, 8.247], [6.022, 0.888, 10.523], [2.776, 1.855, 12.302], [6.784, 6.323, 11.304], [4.238, 7.858, 10.893], [9.734, 1.189, 11.022], [5.235, 3.874, 12.236], [9.65, 4.938, 8.928], [2.338, 2.895, 5.826], [8.296, 1.083, 11.761], [3.548, 6.876, 9.793], [7.252, 5.483, 10.017], [3.351, 7.867, 7.421], [0.69, 3.065, 5.694], [9.98, 10.101, 7.197], [4.397, 5.188, 5.936], [5.119, 10.357, 9.682], [5.962, 9.2, 8.947], [5.891, 5.343, 12.254], [5.934, 4.643, 5.733], [2.359, 10.478, 5.67], [3.961, 5.355, 7.505], [3.424, 9.337, 5.248], [2.252, 0.192, 7.302], [2.692, 1.472, 5.076], [4.458, 0.77, 8.511], [8.807, 7.499, 6.395], [10.143, 7.243, 7.258], [4.354, 6.725, 5.321], [10.085, 7.221, 9.968], [7.767, 2.947, 9.937], [6.445, 2.814, 12.251], [9.003, 0.622, 7.978], [7.481, 0.161, 7.549], [3.714, 7.594, 12.44], [3.92, 5.002, 24.516], [5.07, 3.251, 24.941], [8.038, 8.4, 20.782], [7.732, 1.769, 17.562], [0.201, 6.769, 19.447], [0.158, 10.24, 19.547], [10.32, 3.261, 24.945], [6.72, 10.214, 21.336], [4.106, 2.446, 16.042], [1.761, 3.26, 21.206], [2.628, 3.259, 24.892], [1.523, 5.038, 19.335], [5.39, 5.003, 23.127], [2.412, 4.313, 15.576], [1.496, 8.609, 19.321], [5.389, 8.504, 23.124], [10.316, 10.26, 24.94], [5.521, 9.983, 19.618], [7.874, 10.258, 24.89], [7.916, 8.508, 22.933], [5.391, 1.506, 23.122], [8.222, 3.64, 16.928], [2.625, 10.256, 24.887], [1.398, 1.492, 19.349], [9.275, 10.345, 21.005], [2.669, 1.511, 22.932], [9.324, 1.512, 18.886], [2.667, 8.51, 22.928], [4.356, 4.651, 19.587], [5.067, 10.255, 24.937], [5.065, 6.753, 24.939], [9.01, 7.15, 14.506], [2.344, 8.536, 17.366], [1.255, 10.261, 23.414], [2.726, 1.393, 20.849], [7.918, 5.007, 22.935], [10.316, 6.757, 24.941], [6.92, 0.975, 19.24], [7.873, 6.761, 24.89], [4.269, 0.849, 18.423], [6.508, 3.255, 23.415], [8.157, 1.468, 20.809], [1.258, 3.261, 23.416], [1.441, 10.254, 21.261], [6.919, 6.705, 21.377], [7.92, 1.51, 22.934], [6.754, 3.342, 21.124], [7.877, 3.258, 24.892], [2.837, 5.232, 20.84], [3.918, 8.504, 24.513], [9.168, 8.508, 24.518], [8.209, 5.103, 20.844], [6.504, 6.755, 23.416], [9.171, 5.007, 24.519], [2.624, 6.76, 24.883], [3.923, 1.504, 24.516], [1.453, 6.808, 21.206], [0.33, 3.345, 19.311], [6.506, 10.256, 23.415], [0.139, 8.51, 23.128], [4.503, 2.29, 20.445], [9.358, 6.742, 21.012], [9.517, 8.533, 19.265], [9.516, 5.027, 19.12], [9.172, 1.51, 24.519], [2.937, 8.458, 20.769], [0.141, 1.514, 23.128], [2.669, 5.005, 22.93], [1.253, 6.759, 23.412], [10.497, 5.241, 15.567], [1.813, 1.814, 14.962], [0.139, 5.009, 23.126], [9.358, 3.185, 20.852], [10.076, 10.189, 14.033], [6.052, 3.016, 18.155], [9.161, 1.103, 16.168], [4.357, 0.733, 14.156], [1.002, 3.61, 15.531], [0.791, 10.088, 17.307], [2.588, 7.735, 13.932], [7.526, 5.211, 17.507], [3.867, 8.704, 18.721], [0.568, 3.219, 17.166], [0.885, 7.067, 17.485], [6.912, 5.179, 19.222], [4.511, 0.872, 16.696], [3.979, 6.843, 20.944], [6.208, 5.541, 16.532], [6.716, 8.515, 19.318], [4.302, 3.636, 13.556], [10.082, 10.119, 15.888], [3.356, 10.09, 16.283], [1.945, 9.388, 13.274], [0.838, 8.306, 15.353], [3.33, 2.084, 14.051], [4.002, 10.184, 20.964], [8.949, 8.959, 16.372], [3.328, 7.613, 15.535], [10.045, 6.901, 15.817], [8.681, 6.577, 17.156], [1.666, 6.36, 13.701], [0.485, 3.558, 13.666], [5.506, 3.459, 19.721]]}, "structure_after_r2SCAN": {"cell_angstrom": [10.5, 10.5, 30.0], "elements": "O O O O O Si Si Si Si O Si Si O O O O O O O O Si Si O O Si Si O O O O Si O O Si Si O O Si O O Si Si Si Si O Si O O O O O O Si Si O O O Si O O O O O Si O O O O O Si O O Hf O Hf Hf Hf Hf O O O O O O O O O O O Hf O O O O O O O O O O O O O O Hf Hf Hf O O O O O Hf Hf Hf O O O O O Hf Hf Hf Hf Hf Hf O Hf O Hf Hf O O O O O Hf Hf O O Hf O O O O O O O O V O Mo Mo O O O O Mo O O O O Mo O O O Mo O O O Mo O O O V", "tags": "0110100111100100111001010110001111000011111110111000011100000000001110012211112111212112212221211212122112122121212112121221222211221111212221121111111111111111111111111111111", "positions_angstrom": [[1.5, 6.109, 8.39], [10.274, 2.631, 11.128], [0.41, 0.077, 11.563], [9.453, 1.032, 5.063], [10.583, 7.979, 12.17], [4.208, 8.184, 6.068], [9.647, 2.476, 5.858], [9.729, 6.79, 11.5], [0.573, 9.418, 12.659], [4.128, 9.422, 10.59], [8.197, 4.303, 9.193], [3.072, 6.487, 8.257], [7.533, 4.379, 7.76], [10.147, 5.256, 11.837], [8.498, 3.562, 5.445], [2.8, 2.696, 7.382], [2.466, 1.828, 9.738], [1.861, 3.998, 11.345], [5.89, 7.457, 10.841], [9.347, 2.106, 7.421], [7.524, 4.675, 6.173], [0.393, 3.829, 12.059], [7.769, 8.031, 7.502], [4.358, 3.482, 10.919], [6.704, 9.218, 7.532], [10.424, 6.312, 8.592], [8.174, 6.949, 11.935], [3.265, 4.152, 5.298], [8.193, 6.123, 5.789], [9.105, 8.671, 5.262], [2.875, 2.798, 10.983], [6.69, 0.514, 16.179], [9.459, 0.58, 9.502], [7.189, 1.884, 11.029], [9.963, 10.041, 5.575], [0.976, 9.902, 5.055], [5.645, 8.907, 6.347], [2.952, 1.328, 8.247], [6.064, 0.853, 10.507], [2.865, 1.838, 12.324], [6.858, 6.27, 11.303], [4.319, 7.806, 10.862], [9.8, 1.095, 10.995], [5.324, 3.833, 12.21], [9.719, 4.837, 8.837], [2.338, 2.895, 5.826], [8.361, 1.018, 11.736], [3.562, 6.853, 9.782], [7.404, 5.377, 10.084], [3.351, 7.867, 7.421], [0.69, 3.065, 5.694], [9.98, 10.101, 7.197], [4.397, 5.188, 5.936], [5.127, 10.344, 9.676], [5.956, 9.189, 8.933], [5.941, 5.317, 12.253], [5.934, 4.643, 5.733], [2.359, 10.478, 5.67], [3.961, 5.355, 7.505], [3.424, 9.337, 5.248], [2.252, 0.192, 7.302], [2.692, 1.472, 5.076], [4.458, 0.77, 8.511], [8.807, 7.499, 6.395], [10.143, 7.243, 7.258], [4.354, 6.725, 5.321], [9.984, 7.114, 9.92], [7.839, 2.84, 9.848], [6.565, 2.812, 12.173], [9.003, 0.622, 7.978], [7.481, 0.161, 7.549], [3.855, 7.468, 12.402], [4.236, 4.726, 24.355], [5.386, 2.974, 24.78], [8.341, 8.138, 20.609], [8.091, 1.517, 17.338], [0.51, 6.487, 19.314], [0.501, 9.951, 19.381], [10.636, 2.984, 24.784], [7.05, 9.974, 21.159], [4.204, 2.206, 16.05], [2.083, 2.981, 21.047], [2.944, 2.982, 24.731], [1.834, 4.77, 19.169], [5.706, 4.726, 22.966], [2.562, 3.852, 15.148], [1.807, 8.277, 19.165], [5.705, 8.227, 22.964], [10.632, 9.983, 24.779], [5.83, 9.746, 19.445], [8.19, 9.982, 24.73], [8.232, 8.231, 22.772], [5.707, 1.229, 22.961], [8.517, 3.384, 16.632], [2.941, 9.979, 24.727], [1.74, 1.215, 19.195], [9.606, 10.084, 20.826], [2.985, 1.234, 22.772], [9.659, 1.304, 18.746], [2.983, 8.233, 22.767], [4.676, 4.29, 19.508], [5.383, 9.978, 24.777], [5.381, 6.476, 24.779], [9.496, 6.941, 14.34], [2.68, 8.291, 17.189], [1.571, 9.984, 23.254], [3.043, 1.102, 20.703], [8.234, 4.73, 22.774], [10.632, 6.48, 24.78], [7.26, 0.717, 19.01], [8.189, 6.484, 24.73], [4.774, 0.486, 18.084], [6.825, 2.978, 23.254], [8.474, 1.179, 20.628], [1.574, 2.984, 23.256], [1.765, 9.971, 21.09], [7.232, 6.443, 21.209], [8.236, 1.233, 22.773], [7.027, 3.052, 20.952], [8.193, 2.982, 24.731], [3.128, 4.954, 20.69], [4.234, 8.227, 24.352], [9.484, 8.231, 24.358], [8.504, 4.846, 20.672], [6.82, 6.478, 23.255], [9.487, 4.73, 24.358], [2.94, 6.483, 24.723], [4.239, 1.228, 24.355], [1.762, 6.524, 21.065], [0.617, 3.059, 19.206], [6.822, 9.979, 23.254], [0.455, 8.233, 22.968], [4.858, 1.855, 20.129], [9.668, 6.464, 20.848], [9.829, 8.254, 19.114], [9.817, 4.734, 18.963], [9.488, 1.233, 24.359], [3.258, 8.173, 20.605], [0.457, 1.237, 22.968], [2.985, 4.728, 22.77], [1.57, 6.482, 23.251], [10.728, 4.966, 15.555], [1.835, 1.514, 14.835], [0.455, 4.732, 22.966], [9.656, 2.921, 20.738], [10.206, 9.921, 13.942], [6.488, 2.864, 17.958], [9.582, 0.853, 16.066], [4.544, 0.736, 14.097], [1.078, 3.247, 15.362], [1.155, 9.832, 17.212], [2.702, 7.551, 13.873], [7.66, 4.837, 17.32], [4.166, 8.482, 18.574], [0.844, 2.946, 17.033], [1.139, 6.822, 17.3], [7.189, 4.964, 19.07], [4.869, 0.602, 16.356], [4.284, 6.546, 20.748], [6.326, 5.195, 16.377], [7.029, 8.285, 19.149], [4.46, 3.542, 13.548], [10.423, 9.814, 15.777], [3.734, 9.746, 16.058], [2.107, 9.229, 13.149], [1.144, 8.161, 15.265], [3.42, 2.045, 14.081], [4.317, 9.902, 20.814], [9.273, 8.699, 16.342], [3.517, 7.259, 15.427], [10.277, 6.617, 15.801], [8.813, 6.235, 16.949], [1.788, 6.183, 13.563], [0.38, 3.337, 13.595], [5.838, 3.117, 19.549]]}, "run_times": ["melt and quench of 2 cells with the learned potential PET-MAD, 64 runs (175 atoms): 3,344 to 6,126 s each on 4 vCPUs (AMD EPYC, Intel Xeon).", "r²SCAN relaxation, 128 runs (175 atoms): 108 to 1,922 s each on 16 vCPUs (AMD EPYC, Intel Xeon).", "HSE06 single point, 3 runs (175 atoms): 608 to 1,364 s each on 16 vCPUs (AMD EPYC, Intel Xeon)."]}